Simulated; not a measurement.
{"formula": "Sr2YBiCu2O7", "space_group": "Ima2", "property": "band gap", "method": {"name": "HSE06, without phonons or spin–orbit coupling, but for the values that name the coupling", "program": "dft", "known_error": "In our tests on nine magnetic oxides of copper, HSE06's gap was always wider than the measured one, by 1.4 eV on average."}, "notes": ["HSE06's band edges were sought on its k-mesh, at points where the ground state's bands lie at or near their edges, and where its own levels pointed to a narrower gap. So a place that symmetry doesn't fix is usually taken from those bands, and is only rough.", "That is with the moments along c, and is only an estimate, since a magnet's band edges may be other states in the two methods.", "Coordinates of k are in the reciprocal axes of the conventional cell.", "The remaining notes are on the crystal's structure and ground state.", "r²SCAN binds monovalent Cu in oxides too weakly against divalent Cu and the metal, by about 0.1 eV for each Cu atom in our test against measurement. So it makes Cu₂O unstable against CuO and Cu, though the real one is stable.", "r²SCAN can choose the wrong magnetic order, or give one to a crystal that really has none."], "values": {"band_gap_eV": 2.17, "gap_type": "indirect, but nearly direct", "valence_top_at": "near k = (0, 0.4, 0)", "conduction_bottom_at": "near k = (0, 0.4, 0.4)", "least_direct_gap_eV": 2.19, "least_direct_gap_at": "near k = (0, 0.4, 0.4)", "band_gap_with_spin_orbit_eV": 2.15, "sizes_of_the_largest_moments_within_atomic_spheres_μB": {"Cu": 0.68}}, "structure": {"cell": {"a": 24.893, "b": 5.384, "c": 5.352}, "sites": [["Sr", "8c", 0.1388, 0.0066, 0], ["Y", "4a", 0, 0, 0.0052], ["Bi", "4b", 0.25, 0.0093, 0.5217], ["Cu", "8c", 0.0662, 0.5004, 0.0047], ["O", "4b", 0.25, 0.1014, 0.9205], ["O", "8c", 0.0587, 0.7499, 0.255], ["O", "8c", 0.0582, 0.25, 0.2549], ["O", "8c", 0.1594, 0.4902, 1.0107]], "relaxed_in": "r²SCAN", "starting_structure": "a calculated one from the Materials Project"}, "ground_state": {"method": "r²SCAN", "program": "dft", "energy_above_hull_meV_per_atom": 28, "band_gap_eV": 0.49, "band_gap_with_spin_orbit_eV": 0.47, "magnetic_order": "antiferromagnetic"}, "notes_on_the_results": {"notes": ["The gap with spin–orbit coupling is HSE06's, less the 0.02 eV that the coupling takes from the gap in r²SCAN on this structure.", "The coupling changes the ground state's gap by at most a third, and on average narrows its direct gaps by under a third of the least one, so the bands are taken not to be inverted by it."]}, "run_times": {"this_property": ["HSE06 single point with band energies (26 atoms, 25 k-points, bands at 6 k-points, spin-polarised): 5.8 min on 16 vCPUs (Intel Xeon)."]}}